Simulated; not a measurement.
{"formula": "Sr2NiZn2", "space_group": "C2/m", "property": "relaxed structure and formation energy", "method": {"name": "r²SCAN", "program": "dft", "known_error": "On alloys and other crystals with few anions or none in our tests, it missed measured formation enthalpies by 0.05 eV per atom and volumes by 1.5% on average. Its competing phases and elements may have used any of our builds. Put on one zero, their energies agreed within 0.13 meV per atom in nine of ten, but about one magnetic run in fifty ended in another state."}, "notes": ["A learned potential took the relaxation's first steps, and DFT finished it. No distortion of lower symmetry was looked for, except any that an order of spins or orbitals brings, so the crystal may be unstable against one.", "The hull is built from a list of measured and predicted phases of these elements, in the same method. Most of those were relaxed by a learned potential and then loosely by DFT, which in a few left the potential's cell as it was.", "In our tests the cohesive energies of 22 transition metals missed by 0.4 eV per atom on average, and a compound carries its elements' errors in proportion.", "The states at the Fermi level are averaged over about 0.1 eV.", "A label such as Sr1 counts that element's sites, in the structure's order.", "The formation energy is relative to fcc Sr (ferromagnetic in r²SCAN, unlike the real metal; the moments lower that metal by about 8 meV per Sr atom), ferromagnetic fcc Ni and hcp Zn.", "Our list of phases has no other structure of this formula, so none was compared."], "structure": {"cell": {"a": 11.568, "b": 4.209, "c": 11.557, "beta": 113.74}, "sites": [["Sr", "4i", 0.0942, 0, 0.3883], ["Sr", "4i", 0.2989, 0, 0.8651], ["Ni", "4i", 0.4298, 0, 0.1825], ["Zn", "4i", 0.0389, 0, 0.907], ["Zn", "4i", 0.3807, 0, 0.3666]], "relaxed_in": "r²SCAN", "before_relaxation": {"source": "a calculated one from the Alexandria database", "space_group": "C2/m", "cell": {"a": 11.668, "b": 4.23, "c": 11.752, "beta": 114.77}, "sites": [["Sr", "4i", 0.0943, 0, 0.3879], ["Sr", "4i", 0.2982, 0, 0.8649], ["Ni", "4i", 0.4289, 0, 0.1844], ["Zn", "4i", 0.0386, 0, 0.9069], ["Zn", "4i", 0.3789, 0, 0.3681]]}}, "values": {"formation_energy_eV_per_atom": -0.145, "energy_above_hull_meV_per_atom": 55, "cohesive_energy_eV_per_atom": 2.38, "band_gap_eV": 0.0, "states_at_fermi_level_per_eV_per_atom": 0.68, "unenhanced_sommerfeld_coefficient_mJ_per_K2_per_mol_of_atoms": 1.61, "density_g_per_cm3": 4.7, "volume_Å3_per_atom": 25.75, "magnetic_order": "none", "dimensions_of_bonding": 3, "is_polar": false, "nearest_neighbours_Å": {"Ni–Zn": 2.41, "Sr–Zn": 3.13}, "neighbours": {"Sr1": "6 Zn at 3.13 to 3.45 Å and 2 Ni at 3.17 Å", "Sr2": "7 Zn at 3.23 to 3.38 Å and 4 Ni (2 at 3.25, 1 at 3.36 and 1 at 3.40 Å)", "Ni": "3 Zn (1 at 2.41 and 2 at 2.44 Å) and 6 Sr at 3.17 to 3.40 Å", "Zn1": "2 Ni at 2.44 Å, 1 Zn at 2.64 Å and 6 Sr at 3.13 to 3.36 Å", "Zn2": "1 Ni at 2.41 Å, 7 Sr at 3.18 to 3.45 Å and 1 Zn at 3.21 Å"}, "shortest_distances_of_other_pairs_Å": {"Sr–Sr": 3.99}, "lowest_mixture_of_other_formulas": [{"formula": "SrNi2Zn3", "space_group": "Cmcm", "share_of_atoms": 0.6, "formation_energy_eV_per_atom": -0.267, "structure_is_from": "OQMD"}, {"formula": "SrZn", "space_group": "Pnma", "share_of_atoms": 0.2, "formation_energy_eV_per_atom": -0.201, "structure_is_from": "the Materials Project"}, {"formula": "Sr", "share_of_atoms": 0.2}], "energy_above_that_mixture_meV_per_atom": 55}, "notes_on_the_results": {"notes": ["The relaxed crystal is itself among the listed phases, one from Alexandria.", "No lower state came from starting with parallel or opposed spins."]}, "run_times": {"relaxation_and_ground_state": ["The learned potential PET-OMat, first guess at the structure, which DFT may not use (10 atoms): 10 s on 4 vCPUs (AMD EPYC).", "r²SCAN single point, 4 runs (10 atoms): from 11 s (144 k-points, light settings) to 25 s (40 k-points, spin-polarised) on 4 vCPUs (AMD EPYC), summing to 63 s.", "r²SCAN single point, 9 runs: from 9 s (10 atoms, 135 k-points, spin-polarised, light settings) to 26 s (20 atoms, 72 k-points, spin-polarised, light settings) on 16 vCPUs (AMD EPYC), summing to 2.5 min.", "r²SCAN relaxation (10 atoms, 180 k-points, 5 steps): 13 s on 16 vCPUs (AMD EPYC).", "r²SCAN single point with band energies (10 atoms, 200 k-points, bands at 264 k-points): 21 s on 16 vCPUs (AMD EPYC).", "Together these used 55 vCPU-minutes."]}}